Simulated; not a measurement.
{"material": "Pm-3m YPd₃(110) on Pm-3m Po(110)", "family": "joints between two conductors", "design": {"substrate": "Po", "film": "YPd3", "fit": 1}, "method": "One abrupt interface between two stoichiometric slabs in vacuum, at 0 K, with the film strained to the substrate. Indices are on the axes of each space group's standard setting. Each crystal was relaxed beforehand in r²SCAN+rVV10 in VASP. The learned potential PET-MAD ranked its faces and endings, and with D3 chose the arrangement, and but for magnetic metals and some other magnets set the film's thinning and inner displacements and each slab's far face, which DFT holds as they are. r²SCAN+rVV10 in our DFT code (PAW, 480 eV, dipole correction) relaxed up to 6 Å on each side of the interface, and the same atoms of each slab alone, for up to three pairs of endings. The values are those of the pair with the highest work of separation less the cost of its two cuts, which is the potential's less what the bare slabs gain in DFT.", "check_against_measurements": {"summary": "The works were compared with published values for 30 pairs. The 6 pairs of solid elements, whose values rest on estimated surface energies, were 0.27 J/m² off (root mean square), but the 24 of a metal on a carbide, nitride or boride, mostly measured as liquid drops and then raised by 28% (the median by which the solid metals' calculated surface energies exceed their liquids' measured surface tensions), were 1.3 J/m² too high on average, and their differences hardly beat predicting none (1.15 against 1.26 J/m²). The work functions of 41 faces, nearly all of elements, were 0.31 eV off, and 0.11 eV too low on average. Works between other compounds, and the distance, are unchecked. About a fifth of the library was added after this comparison: most of its magnets, ordered alloys and semimetals, every crystal of over 24 atoms, and those with Pr, Nd or a noble gas.", "properties": {"work of separation": {"bar": "missed, with an error in a change of 1.18 J/m², against a bar of 0.45 and 1.44 for predicting no change", "least_change_taken_as_resolved": "1.45 J/m²"}, "contact potential": {"bar": "missed, with an error in a change of 0.41 eV, against a bar of 0.30 and 0.82 for predicting no change", "least_change_taken_as_resolved": "0.45 eV"}}}, "warnings": ["Nothing tests how far the two crystals would react in time, or whether this interface could be grown. Other faces, endings or oxygen contents can give very different values."], "caution": "Some of these results are doubtful; see the notes after them.", "substrate": {"formula": "Po", "space_group": "Pm-3m", "lattice_lengths_A": [3.315, 3.315, 3.315], "face": "(110)", "cells_in_the_ending": 1, "outer_planes_before_relaxing": "Po, Po at 2.3 Å", "bare_work_function_eV": 4.59}, "film": {"formula": "YPd3", "space_group": "Pm-3m", "lattice_lengths_A": [4.083, 4.083, 4.083], "face": "(110)", "cells_in_the_ending": 1, "outer_planes_before_relaxing": "Pd₂, YPd at 1.4 Å, Pd₂ at 2.9 Å", "on_the_relaxed_bare_face": "each element's outermost atom lies at a depth of 0.0 Å for Pd and 1.3 Å for Y", "note": "The lattice lengths are the unstrained crystal's, and the bare levels the strained film's.", "bare_work_function_eV": 4.44}, "fit": "2 cells of YPd₃(110) on 3 of Po(110), with [1-10] along [1-11], in 46.6 Å² and 47 atoms; the film is strained by −0.6% and −0.6% in the plane and +0.7% along its normal", "values": {"work_of_separation_J_per_m2": 2.27, "shortest_distance_across_A": 2.71, "contact_potential_eV": -0.15}, "standard_errors": {}, "definitions": {"work_of_separation_J_per_m2": "The energy to part the interface into two relaxed slabs, with the film still strained.", "shortest_distance_across_A": "The shortest distance between an atom of the substrate and one of the film.", "contact_potential_eV": "The film's work function less the substrate's, on the bare faces that join."}, "search": ["the learned potential PET-MAD, with D3's dispersion, relaxed 30 placings of 3 pairs of endings, and has a work of separation of 2.36 J/m² for this one", "YPd₃ ends, before relaxing and in one cell of its face, in Pd₂, YPd at 1.4 Å, Pd₂ at 2.9 Å"], "other_endings": ["in the same DFT with YPd₃ ending in YPd, Pd₂ at 1.4 Å, YPd at 2.9 Å, which ranks 0.18 J/m² behind: contact potential −1.31 eV and work of separation 2.09 J/m², with a bare work function of 3.29 eV for YPd₃ and Pd–Po nearest across (its joined cell's furthest atom, of Po, moved 2.27 Å; less sure, for a rearranged joined cell and a slab that may have changed form)", "in the same DFT with YPd₃ ending in Pd, YPd at 1.4 Å, Pd₂ at 2.9 Å (the cut goes through a plane of Pd₂, and leaves it partly filled, with Pd), which ranks 0.29 J/m² behind: contact potential −0.70 eV and work of separation 2.05 J/m², with a bare work function of 3.90 eV for YPd₃ and Pd–Po nearest across (its joined cell's furthest atom, of Po, moved 1.49 Å; less sure, for a rearranged joined cell)"], "bonding": "shortest distance across 2.71 Å (Pd–Po, the film's atom first); contacts within 1.17 times their covalent radii and 0.7 Å of both atoms' shortest: Pd–Po 30.0 per nm² at 2.71–2.87 Å", "structure": {"cell_A": [[3.315, 4.688, 0.0], [-6.63, 4.688, 0.0], [0.0, 0.0, 34.56]], "symbols": "Po Po Po Po Po Po Po Po Po Po Po Po Po Po Po Y Pd Pd Pd Y Pd Pd Pd Y Pd Pd Pd Y Pd Pd Pd Y Pd Pd Pd Y Pd Pd Pd Y Pd Pd Pd Y Pd Pd Pd", "substrate_atoms": 15, "positions_from_the_learned_potential_A": [[-3.33, 4.68, 6.72], [-3.33, 7.03, 8.88], [-3.32, 4.69, 11.19], [-2.79, 7.06, 13.33], [-1.94, 5.92, 16.38], [3.3, 4.68, 6.72], [-0.01, 2.34, 8.88], [0.0, 0.0, 11.19], [0.43, 2.36, 13.68], [-5.1, 4.65, 15.47], [-0.02, 4.68, 6.72], [-0.01, 7.03, 8.88], [-0.0, 4.69, 11.19], [-2.17, 2.53, 15.42], [1.45, 3.71, 16.42], [-1.91, 5.98, 27.84], [-3.57, 3.63, 27.78], [-2.75, 8.31, 26.51], [-4.39, 5.99, 26.51], [-3.57, 3.63, 24.99], [-1.91, 5.98, 25.04], [-4.4, 5.98, 23.56], [-2.74, 8.32, 23.56], [-1.91, 5.97, 22.12], [-3.57, 3.63, 22.1], [-2.73, 8.33, 20.67], [-4.4, 5.97, 20.67], [-3.56, 3.65, 19.2], [-1.9, 5.97, 19.24], [-4.4, 6.03, 17.77], [-2.73, 8.27, 17.81], [1.41, 3.64, 27.84], [-0.25, 1.29, 27.78], [0.57, 5.96, 26.51], [-1.08, 3.64, 26.51], [-0.26, 1.29, 24.99], [1.4, 3.63, 25.04], [-1.08, 3.64, 23.56], [0.57, 5.98, 23.56], [1.4, 3.64, 22.12], [-0.25, 1.29, 22.11], [0.58, 5.99, 20.68], [-1.08, 3.62, 20.66], [-0.26, 1.28, 19.21], [1.39, 3.63, 19.25], [-1.05, 3.6, 17.72], [0.54, 5.96, 17.82]], "relaxed_positions_A": [[-3.33, 4.68, 6.72], [-3.33, 7.03, 8.88], [-3.32, 4.69, 11.19], [-2.9, 7.03, 13.31], [-1.94, 5.96, 16.39], [3.3, 4.68, 6.72], [-0.01, 2.34, 8.88], [0.0, 0.0, 11.19], [0.42, 2.32, 13.64], [-5.09, 4.64, 15.51], [-0.02, 4.68, 6.72], [-0.01, 7.03, 8.88], [0.0, 4.69, 11.19], [-2.19, 2.62, 15.45], [1.41, 3.72, 16.45], [-1.93, 5.99, 27.86], [-3.59, 3.64, 27.8], [-2.77, 8.32, 26.53], [-4.41, 6.0, 26.53], [-3.59, 3.64, 25.01], [-1.93, 5.98, 25.06], [-4.41, 5.99, 23.58], [-2.76, 8.33, 23.58], [-1.93, 5.98, 22.16], [-3.59, 3.64, 22.12], [-2.76, 8.33, 20.68], [-4.41, 5.99, 20.68], [-3.58, 3.65, 19.27], [-1.92, 5.97, 19.26], [-4.41, 6.04, 17.78], [-2.77, 8.29, 17.81], [1.39, 3.64, 27.86], [-0.27, 1.3, 27.8], [0.55, 5.97, 26.53], [-1.09, 3.65, 26.53], [-0.27, 1.3, 25.01], [1.39, 3.64, 25.06], [-1.1, 3.64, 23.58], [0.56, 5.98, 23.58], [1.39, 3.64, 22.17], [-0.27, 1.3, 22.13], [0.56, 5.99, 20.68], [-1.1, 3.64, 20.68], [-0.27, 1.3, 19.27], [1.38, 3.65, 19.28], [-1.06, 3.61, 17.76], [0.54, 5.98, 17.81]], "largest_force_eV_per_A": 0.023}, "notes_on_the_results": {"warnings": ["The joined cell has rearranged, moving an atom of Po in Po by 2.2 Å, and another search could end elsewhere."]}, "run_times": ["structure search with the learned potential PET-MAD and D3 (47 atoms): 139 s on 16 vCPUs (AMD EPYC).", "r²SCAN+rVV10 relaxation of a slab in our DFT code, 4 runs (15 to 47 atoms): 173 to 594 s each on 16 vCPUs (AMD EPYC, Intel Xeon).", "r²SCAN+rVV10 single point of a slab in our DFT code, 4 runs (15 to 47 atoms): 44 to 259 s each on 16 vCPUs (AMD EPYC).", "r²SCAN+rVV10 relaxation of a slab in our DFT code, 3 runs (32 atoms): 43 to 61 s each on 16 vCPUs (AMD EPYC, Intel Xeon).", "r²SCAN+rVV10 single point of a slab in our DFT code, 3 runs (32 atoms): 27 to 39 s each on 16 vCPUs (AMD EPYC)."]}